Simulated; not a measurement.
{"formula": "Sr2Rh4SnSb3", "space_group": "P-4m2", "property": "plasma frequency and Fermi velocity", "method": {"name": "r²SCAN", "program": "The DFT code and BoltzTraP2 26.3.1", "known_error": "In our tests on 28 metals, its plasma frequencies missed the measured ones by 13% in the median and were mostly too high, most of all in the magnets Fe and FeSn, at 1.7 and 2.6 times the measured."}, "notes": ["BoltzTraP2 interpolated the bands from 594 irreducible k-points. The sums over the Fermi surface are at 300 K, without spin–orbit coupling. The plasma frequency is Drude's, unscreened. All electrons are taken to have one mean free path λ, which isn't calculated. Correlations that make electrons heavier are left out.", "These are the figures of the magnetic order that is given, and can change much with that order."], "caution": "The crystal's structure or ground state is in some doubt; see the notes after the results.", "structure": {"cell": {"a": 4.529, "c": 10.736}, "sites": [["Sr", "2g", 0, 0.5, 0.2484], ["Rh", "1a", 0, 0, 0], ["Rh", "1b", 0.5, 0.5, 0], ["Rh", "2g", 0, 0.5, 0.6282], ["Sn", "1c", 0.5, 0.5, 0.5], ["Sb", "1d", 0, 0, 0.5], ["Sb", "2g", 0, 0.5, 0.8722]], "relaxed_in": "r²SCAN", "starting_structure": "a calculated one from the Alexandria database"}, "values": {"plasma_frequency_eV": 3.97, "rms_fermi_velocity_1e5_m_per_s": 5.03, "resistivity_times_mean_free_path_1e-16_ohm_m2": 16.4, "lowest_plasma_frequency_eV": 3.08, "highest_plasma_frequency_eV": 4.34, "resistivity_times_mean_free_path_along_best_axis_1e-16_ohm_m2": 13.1, "resistivity_times_mean_free_path_along_worst_axis_1e-16_ohm_m2": 32.9, "spin_polarisation_of_current_percent": 11}, "ground_state": {"method": "r²SCAN", "program": "dft", "energy_above_hull_meV_per_atom": 0, "magnetic_order": "ferromagnetic", "kind_of_order_is_decided_in_this_method": false}, "notes_on_the_results": {"notes": ["The plasma frequency is 4.34 eV in the ab plane and 3.08 along c, with a root mean square of 3.97.", "The resistivity times λ is 13.1 × 10⁻¹⁶ Ω m² in the ab plane and 32.9 along c, with a harmonic mean of 16.4.", "The mean plasma frequency is 2.95 eV for the majority spin and 2.65 eV for the minority spin, which add in squares. In these sums the two spins have 0.28 and 0.24 states per eV and atom, with root-mean-square velocities of 5.10 and 4.95 × 10⁵ m/s. With one relaxation time, the current's spin polarisation is 11%, in favour of the majority spin.", "The remaining notes are on the crystal's structure and ground state.", "The magnetic order is undecided, since the lowest states are too close to rank with confidence. DFT often gives a metal weak moments that the real one lacks, so this one's may not be real."]}, "run_times": {"this_property": ["r²SCAN single point with band energies, 7 runs (10 atoms, 512 k-points, spin-polarised): from 28 s (bands at 42 k-points) to 94 s (bands at 320 k-points) on 16 vCPUs (AMD EPYC), summing to 7.6 min.", "BoltzTraP2, band interpolation and Boltzmann transport, 4 runs (10 atoms, 17 bands): from 5 s (42 irreducible k-points) to 11 s (594 irreducible k-points) on 4 vCPUs, summing to 31 s.", "Together these used 2.1 vCPU-hours."]}}